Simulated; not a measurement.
{"film": "amorphous SiO₂ of ordinary density, built by bond switching", "guest": "Sb", "method": "Plane-wave PAW DFT in our DFT code, at Γ, in fixed periodic cells with one added atom of the guest. Many starts were proposed by a learned potential, and r²SCAN found every structure here, with a cutoff of 330 eV, coarse grids and a held total spin. Energies are single points at those structures, with a free spin and the program's search for lower electronic states, in r²SCAN, r²SCAN+rVV10 and PBEsol at 570 eV, and in HSE06 and DD-PBE0 at 510 eV. (The cutoffs are smooth, and the program's warnings quote their upper ends, 10% higher.) Another method may prefer another site, spin or path than r²SCAN's. DD-PBE0 is PBE0 with 1/ε∞ of exact exchange, here 0.47. A full shell with a wide gap was tested for a magnetic state only in r²SCAN. There is no spin–orbit coupling, and no thermal or zero-point term. A cell's highest filled and lowest empty Kohn–Sham levels are given where they lie at the guest, shifted for its images, which can put them outside the gap.", "cells": "The film is modelled by 5 periodic cells, with no surface, which were chosen from 12 for a low energy and a wide gap. Each was built from chosen groups, with no dangling bond, by Wooten, Winer and Weaire's bond switching on our own rough springs, at a chosen 2.2 g/cm³, so its chemistry is assumed, and a deposited film has more defects. The learned potential PET-MAD-S 1.6 then relaxed each, with or without a brief anneal, and kept whichever of 50 or more local disturbances lowered it, and r²SCAN+rVV10 relaxed it to zero stress. This record uses 2 of them.", "check_against_measurements": "We found no measured energy of solution or charge level to check these against. Ten ions' bonds in silica, two silicate glasses and As₂Se₃ were a mean of 3.7% from those in X-ray absorption, and mostly too long, which missed our mark of 3%. The measured ions have compensating charges nearby, which these lack, and six are in a glass of another composition.", "known_errors": "Cells scatter by a median 0.14 eV, and in 10 trials another seed's first search moved the stablest energy by a mean of 0.15 eV (each about 6% of a typical one), and at worst by 0.65 eV. In cells four times as large, 9 energies at charge +1 moved by a mean of 0.02 eV (about 1%), 16 at +2 by 0.10 eV (2%), and 10 at higher charges by 0.25 eV (5%), and at worst by 0.53 eV. About a tenth of charged sites have a potential that is centred away from the guest, and can be further off. VASP's r²SCAN, at the same structures, differed from 21 energies of solution by a mean of 0.04 eV (1.5%). A search twice as hard found a site over 0.1 eV lower for 16 of 81 charges, and ended that much higher for 3. Real films have rarer and deeper sites, and other defects, than a few small cells do, and their density may differ.", "film_alone": {"atoms_in_a_cell": {"Si": 36, "O": 72}, "density_g_per_cm3": 2.27, "r²SCAN_permittivity_at_Γ_as_a_median_of_three_cells": {"static": 3.81, "optical": 2.13}, "gap_at_Γ_eV": {"r²SCAN": 6.45, "r²SCAN+rVV10": 6.32, "PBEsol": 5.72, "HSE06": 7.55, "DD-PBE0": 10.63}}, "definitions": "An energy of solution is that of moving one atom from its own crystal (rhombohedral Sb, relaxed in each semilocal method on a dense mesh), or from the vacuum, to the lowest site found in a cell. Any electrons go to or from the middle of that method's gap. A real contact sets another Fermi level, and each eV higher adds the charge × 1 eV, so a negative energy needn't mean that the metal dissolves. A charge is the whole cell's, and needn't be the guest's oxidation state. Its images are corrected by Kumagai and Oba's scheme. Charges from −1 to +3 were tried. A learned potential relaxed over 100 starts in a cell, in its voids and its bonds, and at each charge r²SCAN relaxed the lowest few and some others. The guest replaces no atom, so a slow reaction with the film could end lower. A charge has values only if r²SCAN leaves no loose electron, hole or spin in the film in at least half of the cells, though the film's own bonds may take up or give a pair of electrons. A level under 0 or over the gap lies in a band. Two of the film's atoms count as bonded up to 0.33 Å over their covalent radii's sum, unless both are Si, Ge, B or P and they share two or more N, O or C neighbours. A bond is listed as broken or made only if their distance also changes by over 0.5 Å, and a metal's contacts with metals, Si or Ge aren't listed.", "stablest_charge_at_mid-gap": {"r²SCAN": "0", "r²SCAN+rVV10": "0", "PBEsol": "+1", "HSE06": "+1", "DD-PBE0": "+1"}, "its_mean_energy_of_solution_eV": {"from_its_crystal": {"r²SCAN": 2.6, "r²SCAN+rVV10": 2.48, "PBEsol": 2.86}, "from_the_free_atom": {"r²SCAN": 0.06, "r²SCAN+rVV10": -0.31, "PBEsol": -0.24, "HSE06": 0.13, "DD-PBE0": -0.07}}, "references'_moments_μB": {"the_free_atom": 3.0}, "mean_charge_levels_over_the_valence_edge_eV": {"r²SCAN": {"+3/+2": 0.55, "+2/+1": 1.03, "+1/0": 3.05, "0/−1": 5.06}, "r²SCAN+rVV10": {"+3/+2": 0.57, "+2/+1": 1.05, "+1/0": 3.05, "0/−1": 5.03}, "PBEsol": {"+3/+2": 0.56, "+2/+1": 0.88, "+1/0": 3.18, "0/−1": 4.29}, "HSE06": {"+3/+2": 1.34, "+2/+1": 1.85, "+1/0": 3.96, "0/−1": 5.97}, "DD-PBE0": {"+3/+2": 3.01, "+2/+1": 3.61, "+1/0": 5.68, "0/−1": 8.1}}, "methods_agree_on": {"the_stablest_charge": false, "the_sign_from_its_crystal": true, "the_sign_from_the_free_atom": false}, "by_charge": {"−1": {"mean_from_its_crystal_eV": {"r²SCAN": 4.44, "r²SCAN+rVV10": 4.34, "PBEsol": 4.62}, "mean_from_the_free_atom_eV": {"r²SCAN": 1.9, "r²SCAN+rVV10": 1.55, "PBEsol": 1.52, "HSE06": 2.5, "DD-PBE0": 3.08}, "r²SCAN_lowest_sites": {"cell 1": {"from_its_crystal_eV": 4.24, "charge_correction_in_that_eV": 0.32, "film's_bonds_changed": {"broken": {"Si–O": 1}, "made": {"Si–O": 1}}, "neighbours_Å": "Si 2.54", "guest's_Bader_charge_e": 0.06, "cell's_moment_μB": 2.0, "guest's_Hirshfeld_moment_μB": 1.58, "highest_filled_level": {"over_the_film's_valence_edge_eV": 3.88, "share_on_the_guest": 0.7}, "lowest_empty_level": {"over_the_film's_valence_edge_eV": 5.46, "share_on_the_guest": 0.71}, "atoms_within_3.6_Å_of_the_guest_xyz": "Si -0.22 2.36 -0.93; O -0.50 -1.76 -2.41; O -0.24 1.83 2.63; O -0.05 3.27 0.43; O 2.05 -2.14 -1.76; O 1.06 2.72 -1.87; O -1.58 2.72 -1.72"}, "cell 2": {"from_its_crystal_eV": 4.64, "charge_correction_in_that_eV": 0.45, "film's_bonds_changed": {"broken": {"Si–O": 1}}, "neighbours_Å": "O 2.13, Si 2.49", "guest's_Bader_charge_e": 0.19, "cell's_moment_μB": 0, "highest_filled_level": {"over_the_film's_valence_edge_eV": 5.68, "share_on_the_guest": 0.68}, "atoms_within_3.6_Å_of_the_guest_xyz": "O -1.16 -0.48 1.72; Si -2.26 0.45 -0.94; Si -1.64 0.76 2.59; O -0.60 1.99 2.46; O -2.97 -1.04 -1.12; O -2.19 1.23 -2.40"}}}, "0": {"mean_from_its_crystal_eV": {"r²SCAN": 2.6, "r²SCAN+rVV10": 2.48, "PBEsol": 3.18}, "mean_from_the_free_atom_eV": {"r²SCAN": 0.06, "r²SCAN+rVV10": -0.31, "PBEsol": 0.08, "HSE06": 0.31, "DD-PBE0": 0.3}, "r²SCAN_lowest_sites": {"cell 1": {"from_its_crystal_eV": 2.64, "film's_bonds_changed": "none", "neighbours_Å": "none (the nearest is O at 3.26)", "guest's_Bader_charge_e": 0.11, "cell's_moment_μB": 3.0, "guest's_Hirshfeld_moment_μB": 2.53, "highest_filled_level": {"over_the_film's_valence_edge_eV": 3.25, "share_on_the_guest": 0.77}, "lowest_empty_level": {"over_the_film's_valence_edge_eV": 5.36, "share_on_the_guest": 0.77}, "atoms_within_3.6_Å_of_the_guest_xyz": "O 1.83 -1.91 1.91; O -1.38 1.72 -2.56; O -2.74 1.98 -0.39; O 0.76 -2.70 -1.98; O 2.48 2.30 1.11"}, "cell 2": {"from_its_crystal_eV": 2.56, "film's_bonds_changed": "none", "neighbours_Å": "none (the nearest is O at 3.23)", "guest's_Bader_charge_e": 0.1, "cell's_moment_μB": 3.0, "guest's_Hirshfeld_moment_μB": 2.56, "highest_filled_level": {"over_the_film's_valence_edge_eV": 3.15, "share_on_the_guest": 0.78}, "lowest_empty_level": {"over_the_film's_valence_edge_eV": 5.37, "share_on_the_guest": 0.76}, "atoms_within_3.6_Å_of_the_guest_xyz": "O -2.74 1.48 0.86; O 2.37 -2.15 -1.21; O -0.35 -1.94 2.97"}}}, "+1": {"mean_from_its_crystal_eV": {"r²SCAN": 2.78, "r²SCAN+rVV10": 2.59, "PBEsol": 2.86}, "mean_from_the_free_atom_eV": {"r²SCAN": 0.24, "r²SCAN+rVV10": -0.2, "PBEsol": -0.24, "HSE06": 0.13, "DD-PBE0": -0.07}, "r²SCAN_lowest_sites": {"cell 1": {"from_its_crystal_eV": 2.95, "charge_correction_in_that_eV": 0.41, "film's_bonds_changed": "none", "neighbours_Å": "O 2.41, O 2.48", "guest's_Bader_charge_e": 0.84, "cell's_moment_μB": 2.0, "guest's_Hirshfeld_moment_μB": 1.69, "highest_filled_level": {"over_the_film's_valence_edge_eV": 0.96, "share_on_the_guest": 0.79}, "lowest_empty_level": {"over_the_film's_valence_edge_eV": 3.14, "share_on_the_guest": 0.76}, "atoms_within_3.6_Å_of_the_guest_xyz": "O -0.34 -1.90 -1.45; O -0.14 2.36 0.76; Si -0.31 3.27 -0.60; O 0.99 2.94 -1.47; O -2.90 -1.72 -0.70; Si -1.93 -2.13 -1.91; O -0.25 1.49 3.11; O 2.16 -2.54 -1.07"}, "cell 2": {"from_its_crystal_eV": 2.61, "charge_correction_in_that_eV": 0.4, "film's_bonds_changed": {"broken": {"Si–O": 1}}, "neighbours_Å": "O 1.94, O 2.34, Si 2.60", "guest's_Bader_charge_e": 1.33, "cell's_moment_μB": 0, "highest_filled_level": {"over_the_film's_valence_edge_eV": 0.55, "share_on_the_guest": 0.37}, "lowest_empty_level": {"over_the_film's_valence_edge_eV": 3.79, "share_on_the_guest": 0.52}, "atoms_within_3.6_Å_of_the_guest_xyz": "O -0.50 -0.49 -1.81; O 1.91 1.23 -0.58; Si 1.92 -1.75 -0.18; O -0.70 -2.25 1.63; O -2.72 -1.17 0.53; O 0.15 2.86 -1.62; O -1.66 1.38 2.50; O -1.12 3.07 0.63; Si -1.62 -1.24 -2.70; Si 3.31 0.68 0.16; O 1.72 -2.45 -1.60; O 3.31 -0.92 -0.11; Si 1.73 2.74 -1.28; O 1.73 -2.88 0.97; Si -2.30 -1.98 1.87"}}}, "+2": {"mean_from_its_crystal_eV": {"r²SCAN": 4.97, "r²SCAN+rVV10": 4.7, "PBEsol": 4.83}, "mean_from_the_free_atom_eV": {"r²SCAN": 2.43, "r²SCAN+rVV10": 1.91, "PBEsol": 1.73, "HSE06": 2.05, "DD-PBE0": 1.63}, "r²SCAN_lowest_sites": {"cell 1": {"from_its_crystal_eV": 5.02, "charge_correction_in_that_eV": 1.62, "film's_bonds_changed": "none", "neighbours_Å": "O 2.13, O 2.29", "guest's_Bader_charge_e": 1.5, "cell's_moment_μB": 1.0, "guest's_Hirshfeld_moment_μB": 0.79, "highest_filled_level": {"over_the_film's_valence_edge_eV": -0.31, "share_on_the_guest": 0.7}, "lowest_empty_level": {"over_the_film's_valence_edge_eV": 1.61, "share_on_the_guest": 0.7}, "atoms_within_3.6_Å_of_the_guest_xyz": "O 1.85 0.12 -1.06; O -0.23 2.21 -0.53; O 0.80 -2.67 -0.29; O -1.58 1.96 1.55; O -1.67 -2.32 -0.88; O 2.64 1.42 1.03; Si -1.68 2.75 0.16; Si 2.85 1.42 -0.54; O 0.56 -0.94 -3.06; Si 2.06 -0.60 -2.62; O 2.12 -1.98 1.80; Si -0.43 -3.33 -1.17"}, "cell 2": {"from_its_crystal_eV": 4.92, "charge_correction_in_that_eV": 1.67, "film's_bonds_changed": "none", "neighbours_Å": "O 2.17, O 2.35, O 2.52", "guest's_Bader_charge_e": 1.49, "cell's_moment_μB": 1.0, "guest's_Hirshfeld_moment_μB": 0.8, "highest_filled_level": {"over_the_film's_valence_edge_eV": -0.55, "share_on_the_guest": 0.7}, "lowest_empty_level": {"over_the_film's_valence_edge_eV": 1.33, "share_on_the_guest": 0.72}, "atoms_within_3.6_Å_of_the_guest_xyz": "O 0.26 0.86 -1.97; O -1.26 1.89 0.62; O 1.44 -2.04 -0.37; O 0.15 -1.50 -2.53; O -2.85 -0.17 -1.38; O 0.59 3.12 -0.72; Si -0.10 -0.15 -3.35; Si 0.82 2.47 -2.17; O -1.82 0.62 2.79; Si 1.45 -2.33 -2.02; Si -0.45 3.35 0.51; Si -2.52 1.62 1.74; O 2.32 -1.67 2.15"}}}, "+3": {"mean_from_its_crystal_eV": {"r²SCAN": 7.64, "r²SCAN+rVV10": 7.29, "PBEsol": 7.13}, "mean_from_the_free_atom_eV": {"r²SCAN": 5.1, "r²SCAN+rVV10": 4.5, "PBEsol": 4.03, "HSE06": 4.49, "DD-PBE0": 3.94}, "r²SCAN_lowest_sites": {"cell 1": {"from_its_crystal_eV": 7.86, "charge_correction_in_that_eV": 3.61, "film's_bonds_changed": "none", "neighbours_Å": "O 2.13, O 2.13, O 2.18, O 2.25", "guest's_Bader_charge_e": 2.11, "cell's_moment_μB": 0, "lowest_empty_level": {"over_the_film's_valence_edge_eV": 1.35, "share_on_the_guest": 0.57}, "atoms_within_3.6_Å_of_the_guest_xyz": "O 0.11 0.31 -2.10; O -2.11 -0.06 0.22; O -0.12 2.14 0.41; O -0.60 -1.77 -1.25; O -1.24 -2.31 1.02; O 1.24 -2.66 0.18; Si -0.31 -2.99 -0.13; Si -0.15 -1.27 -2.75; Si 1.28 2.57 1.34; Si -2.70 -1.61 0.77; O 2.55 2.10 0.48; Si -3.20 1.10 -0.49; O 1.18 1.79 2.72"}, "cell 2": {"from_its_crystal_eV": 7.43, "charge_correction_in_that_eV": 3.3, "film's_bonds_changed": {"broken": {"Si–O": 1}, "made": {"Si–O": 1}}, "neighbours_Å": "O 1.89, O 2.37, O 2.48, O 2.65", "guest's_Bader_charge_e": 2.08, "cell's_moment_μB": 0, "lowest_empty_level": {"over_the_film's_valence_edge_eV": 0.79, "share_on_the_guest": 0.57}, "atoms_within_3.6_Å_of_the_guest_xyz": "O -0.41 -0.78 -1.67; O 2.01 0.88 -0.91; O -0.91 2.30 0.24; O -0.42 -2.36 1.13; O -1.36 0.92 2.26; O -2.55 -1.28 0.40; O 0.33 2.56 -1.96; Si -1.89 2.32 1.61; Si -2.00 -2.26 1.59; Si -1.45 -1.49 -2.78; Si 3.47 0.43 -0.20; Si 1.92 2.40 -1.67; Si -0.89 3.26 -1.15; O 2.05 -2.84 0.80"}}}}, "run_times": ["the guest's starting places, by geometry alone, 2 runs: 12 to 14 s each on 4 vCPUs (AMD EPYC 9755).", "relaxations with a learned potential, and not DFT, 20 runs (109 atoms): 4 to 21 s each on one shared H100.", "relaxations at each charge, in r²SCAN at the searches' cutoff, in our DFT code, 2 runs (109 atoms): 157 to 183 s each on one H100.", "single points in r²SCAN, then r²SCAN+rVV10, then PBEsol, with the search for lower states, in our DFT code, 12 runs (108 to 109 atoms): 51 to 466 s each on 8 vCPUs (AMD EPYC, AMD EPYC 9755).", "single points in HSE06, then DD-PBE0, with the search for lower states, in our DFT code, 2 runs (108 atoms): 14 to 21 s each on one H200.", "single points in HSE06, then DD-PBE0, with the search for lower states, in our DFT code, 10 runs (109 atoms): 14 to 44 s each on one H100.", "relaxations of the film with the guest taken out, in r²SCAN at the searches' cutoff, in our DFT code, 2 runs (108 atoms): 248 to 259 s each on 4 vCPUs (AMD EPYC 9755).", "single points in r²SCAN, with the search for lower states, in our DFT code (108 atoms): 65 s on 8 vCPUs (AMD EPYC 9755).", "the free atom in r²SCAN, in our DFT code (1 atoms): 38 s on 8 vCPUs (AMD EPYC).", "the free atom in r²SCAN+rVV10, in our DFT code (1 atoms): 64 s on 8 vCPUs (AMD EPYC).", "the free atom in PBEsol, in our DFT code (1 atoms): 25 s on 8 vCPUs (AMD EPYC).", "the free atom in HSE06, in our DFT code (1 atoms): 30 s on 8 vCPUs (AMD EPYC).", "the free atom in DD-PBE0, in our DFT code (1 atoms): 51 s on 8 vCPUs (AMD EPYC).", "the guest's own crystal, relaxed in r²SCAN, in our DFT code (2 atoms): 23 s on 8 vCPUs (AMD EPYC).", "the guest's own crystal, relaxed in r²SCAN+rVV10, in our DFT code (2 atoms): 21 s on 8 vCPUs (AMD EPYC).", "the guest's own crystal, relaxed in PBEsol, in our DFT code (2 atoms): 15 s on 8 vCPUs (AMD EPYC)."]}